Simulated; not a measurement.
{"formula": "ZnScRhO4", "space_group": "Imma", "property": "surface energy and band edges", "of": {"face": "(1 1 0)", "termination": "half a plane of Zn, with 2 O at 0.99 Å beneath it as cut"}, "method": {"name": "r²SCAN on a slab, with HSE06 for the band edges that are marked so", "program": "dft", "known_error": "In our tests on ten faces, ionisation energies were on average 0.4 eV off in HSE06 and 0.8 in r²SCAN, and up to 1.1 and 1.7 too low (MgO), and seven faces' affinities 0.3 and 0.4 eV off on average, and up to 0.9 and 1.2; the surface energy is untested."}, "notes": ["The band edges are the crystal's own, and leave out the face's states in the gap.", "The cut leaves half of one plane on each side, and a face that ends in a whole plane can have very different values.", "The slab is bare and stoichiometric. A learned potential (PET-OMat) chose its cut and starting positions, from which r²SCAN relaxed it, with its middle held. A reconstruction may have been missed.", "The remaining notes are on the crystal's structure and ground state.", "The gap of an oxide of Zn, Cd, In or tetravalent Sn in r²SCAN is often half the real one."], "caution": "Some of these results are doubtful; see the notes after them.", "structure": {"cell": {"a": 6.128, "b": 6.156, "c": 8.406}, "sites": [["Zn", "4e", 0, 0.25, 0.6168], ["Sc", "4a", 0, 0, 0], ["Rh", "4c", 0.25, 0.25, 0.25], ["O", "8h", 0, 0.0238, 0.2514], ["O", "8i", 0.2301, 0.25, 0.0042]], "relaxed_in": "r²SCAN", "starting_structure": "a calculated one from the Alexandria database", "slab": {"atoms": 140, "thickness_A": 21.7, "surface_cell": {"a": 8.41, "b": 8.69, "gamma": 90.0}}}, "values": {"surface_energy_J_per_m2": 1.52, "ionisation_energy_eV": 4.45, "electron_affinity_eV": 3.3, "ionisation_energy_hse06_eV": 5.35, "electron_affinity_hse06_eV": 2.7, "gap_at_face_eV": 0.98, "empty_surface_states_below_conduction_bottom_eV": 0.18, "tensile_surface_stress_averaged_over_directions_N_per_m": 0.4, "outer_atoms_move_out_from_slab_middle_A": {"Zn": -0.9}}, "ground_state": {"method": "r²SCAN", "program": "dft", "energy_above_hull_meV_per_atom": 5, "magnetic_order": "none"}, "notes_on_the_results": {"notes": ["Relaxing forms new Zn–O bonds of 2.15 Å in place of severed ones.", "It moves Zn atoms by up to 1.4 Å, so the values are of a face that has rearranged, and may no longer end as it was cut.", "The cut breaks 5.5 Rh–O (2.07 Å), 5.5 Sc–O (2.09 Å) and 5.5 Zn–O (1.94 to 2.02 Å) bonds per nm², for the two new faces together."]}, "run_times": {"this_property": ["The learned potential PET-OMat, first guess at the structure, which DFT may not use (14 atoms): 13 s on 4 vCPUs (AMD EPYC).", "The learned potential PET-OMat, screening and relaxations of candidate slabs, 3 runs (at most 128 atoms): from 2.0 min (1 face) to 9.3 min (12 faces) on 16 vCPUs (Intel Xeon), summing to 14 min.", "r²SCAN single point, 19 runs: from 22 s (28 atoms, 105 k-points) to 17 min (140 atoms, 49 k-points, cell with vacuum) on 16 vCPUs (Intel Xeon), summing to 48 min.", "r²SCAN single point, 5 runs: from 15 s (14 atoms, 96 k-points) to 46 s (42 atoms, 9 k-points, cell with vacuum) on 4 vCPUs (Intel Xeon), summing to 2.3 min.", "r²SCAN relaxation in a fixed cell, 6 runs (cell with vacuum): from 29 s (42 atoms, 9 k-points, 7 steps) to 3.2 min (140 atoms, 12 k-points, 5 steps) on 16 vCPUs (Intel Xeon), summing to 10 min.", "r²SCAN single point with band energies, 3 runs (cell with vacuum): from 2.6 min (70 atoms, 25 k-points, bands at 20 k-points) to 5.9 min (140 atoms, 16 k-points, bands at 16 k-points) on 16 vCPUs (Intel Xeon), summing to 12 min.", "r²SCAN single point with band energies, 2 runs (14 atoms, bands at 1 k-point): 8 s (48 k-points) and 13 s (108 k-points) on 4 vCPUs (Intel Xeon).", "HSE06 single point with band energies (14 atoms, 108 k-points, bands at 1 k-point): 16 s on 16 vCPUs (Intel Xeon).", "HSE06 single point, 3 runs (cell with vacuum): from 2.3 min (42 atoms, 9 k-points) to 7.2 min (84 atoms, 6 k-points) on 16 vCPUs (Intel Xeon), summing to 13 min.", "Together these used 26 vCPU-hours.", "These runs were for 6 cuts of its faces together."]}}